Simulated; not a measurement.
{"formula": "Ba2Pt6BP", "space_group": "R-3m", "property": "electric field gradients and quadrupole couplings", "method": {"name": "r²SCAN", "program": "dft", "known_error": "In our tests on 74 crystals, 83 quadrupole couplings of various elements lay typically 10% from the measured ones, and within 25% four times in five, though small ones can be far off."}, "notes": ["The gradients are for atoms at rest. Vzz is the tensor's principal value of largest size. A coupling is the size of eQVzz/h, for the isotope's tabulated quadrupole moment Q (Stone, IAEA, INDC(NDS)-0833, 2021).", "Spin–orbit coupling is left out, which can move the gradients at and beside Pt. In our tests it moved some heavy elements' by next to nothing, and Bi's in Bi₂Se₃ by over half."], "caution": "Some of these results are doubtful; see the notes after them.", "values": {"sites": {"Ba": {"Vzz_1e21_V_per_m2": -6.73, "asymmetry": 0.0, "isotope": "137Ba", "quadrupole_coupling_size_MHz": 38.4, "highest_NQR_line_MHz": 19.2}, "Pt": {"Vzz_1e21_V_per_m2": null}, "B": {"Vzz_1e21_V_per_m2": 0.71, "asymmetry": 0.0, "Vzz_axis": "along c", "isotope": "11B", "quadrupole_coupling_size_MHz": 0.7, "highest_NQR_line_MHz": 0.35}, "P": {"Vzz_1e21_V_per_m2": -1.7, "asymmetry": 0.0}}}, "structure": {"cell": {"a": 6.329, "c": 16.456}, "sites": [["Ba", "6c", 0, 0, 0.2108], ["Pt", "18h", 0.1454, 0.8546, 0.6126], ["B", "3a", 0, 0, 0], ["P", "3b", 0, 0, 0.5]], "relaxed_in": "r²SCAN", "starting_structure": "a calculated one from the Alexandria database"}, "ground_state": {"method": "r²SCAN", "program": "dft", "energy_above_hull_meV_per_atom": 77, "magnetic_order": "none"}, "notes_on_the_results": {"notes": ["In 10²¹ V/m², Vzz comes out as −19.2 (asymmetry 0.82) at Pt. That isn't given as a value, since it's what is left of large parts that cancel, on which our codes have disagreed.", "By Löwdin's projections, B's p orbital along the axis of Vzz holds 0.82 electrons, and the two across it 0.97 each on average. These counts move charge from anions to cations, so they compare only between sites with like neighbours, and to about 0.03 electron. In our tests an imbalance of under 0.2 electron followed the gradient poorly.", "At Ba and P, a coarser mesh of k-points may change the gradient by up to a quarter, or by 0.04 × 10²¹ V/m² where it is small.", "Where the asymmetry is near 1, Vzz's sign and axis say little."]}, "run_times": {"this_property": ["r²SCAN single point with electric field gradients, 2 runs (10 atoms): 9 s (1,024 k-points) and 16 s (13×13×13 k-mesh) on 16 vCPUs (AMD EPYC).", "r²SCAN single point (10 atoms, 448 k-points): 28 s on 4 vCPUs (Intel Xeon).", "Together these used 8.5 vCPU-minutes."]}}